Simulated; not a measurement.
{"formula": "Li3PaTi4O12", "space_group": "Im-3", "property": "spin–orbit splittings at the band edges", "method": {"name": "r²SCAN with spin–orbit coupling", "program": "dft", "known_error": "In our tests on 11 semiconductors with no atom heavier than tellurium, r²SCAN's split-off energies were typically 5% under the measured ones (in Carrier and Wei, arXiv:cond-mat/0403409), while its gaps are usually too narrow, and its spin splittings have had only one test against measurement (Sakano et al., arXiv:1205.3005)."}, "notes": ["The bands, and so the gap, were made self-consistent with spin–orbit coupling, with no atom moved.", "The crystal has an inversion, which with time reversal keeps every level twofold, so no band's spins are split.", "The remaining notes are on the crystal's structure and ground state.", "Few compounds of Pa have been made, so a missing competing phase is likelier than usual.", "Where empty 5f levels set the gap, that in r²SCAN can be far narrower than a hybrid functional's, and we haven't tested it against measurement."], "values": {"r²SCAN_gap_without_the_coupling_eV": 1.99, "r²SCAN_gap_with_the_coupling_eV": 1.97, "valence_top_at": "H", "conduction_bottom_at": "H", "valence_split_off_energy_eV": 0.022, "valence_spin_splitting_meV": 0, "valence_spin_splitting_coefficient_α_eV_Å": 0, "conduction_spin_splitting_meV": 0, "conduction_spin_splitting_coefficient_α_eV_Å": 0}, "structure": {"cell": {"a": 7.402}, "sites": [["Li", "6b", 0, 0.5, 0.5], ["Pa", "2a", 0, 0, 0], ["Ti", "8c", 0.25, 0.25, 0.25], ["O", "24g", 0, 0.1789, 0.2858]], "relaxed_in": "r²SCAN", "starting_structure": "a calculated one from the Alexandria database"}, "ground_state": {"method": "r²SCAN", "program": "dft", "energy_above_hull_meV_per_atom": 67, "magnetic_order": "none"}, "notes_on_the_results": {"notes": ["Without the coupling, the valence edge at H is a threefold level. With it, the edge there is fourfold, counting spins, and a twofold level lies 22 meV lower, which is the split-off energy.", "Without the coupling, the conduction edge isn't a threefold level that lies clear of the other bands, so it gets no split-off energy."]}, "run_times": {"this_property": ["r²SCAN+SOC single point with band energies (20 atoms, 4×4×4 k-mesh, with a search for the band edges over many further k-points): 9 s on 16 vCPUs (Intel Xeon)."]}}